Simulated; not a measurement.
{"formula": "Ca2MnGaS5", "space_group": "Cmc2_1", "property": "band gap", "method": {"name": "HSE06, without phonons or spin–orbit coupling", "program": "dft", "known_error": "In our tests on 44 magnetic insulators of 3d metals, HSE06 missed the measured gap, mostly an edge of absorption, by 0.7 eV on average, and was usually too wide."}, "notes": ["Whether the gap is direct is judged in the zone of the magnetic cell, which is twice as large as the crystal's primitive cell and folds its bands.", "HSE06 can hold up moments and open a false gap in a compound that is really a metal, as many with one d electron or a mixed valence are.", "The remaining notes are on the crystal's structure and ground state.", "r²SCAN can choose the wrong magnetic order, or give one to a crystal that really has none."], "caution": "The crystal's structure or ground state is in some doubt; see the notes after the results.", "values": {"band_gap_eV": 0.69, "gap_type": "indirect", "least_direct_gap_eV": 0.83}, "structure": {"cell": {"a": 3.682, "b": 17.258, "c": 11.84}, "sites": [["Ca", "4a", 0, 0.1012, 0], ["Ca", "4a", 0, 0.1214, 0.3445], ["Mn", "4a", 0, 0.2275, 0.6116], ["Ga", "4a", 0, 0.4301, 0.2042], ["S", "4a", 0, 0.054, 0.5923], ["S", "4a", 0, 0.2713, 0.977], ["S", "4a", 0, 0.2986, 0.2399], ["S", "4a", 0, 0.365, 0.6639], ["S", "4a", 0, 0.4891, 0.3711]], "relaxed_in": "r²SCAN", "starting_structure": "a calculated one from the Alexandria database"}, "ground_state": {"method": "r²SCAN", "program": "dft", "energy_above_hull_meV_per_atom": 70, "band_gap_eV": 0.19, "magnetic_order": "antiferromagnetic"}, "notes_on_the_results": {"notes": ["The remaining notes are on the crystal's structure and ground state.", "Calculated moments can open a gap as narrow as this crystal's in one that is really a metal, as r²SCAN's do in TaSe₂, though a real gap may also be wider."]}, "run_times": {"this_property": ["HSE06 single point with band energies, 3 runs (36 atoms, 12 k-points, spin-polarised): from 73 s (bands at 6 k-points) to 1.8 min (bands at 5 k-points) on 32 vCPUs (AMD EPYC), summing to 4.2 min.", "PBEsol+U single point, 2 runs (36 atoms, 4 k-points, spin-polarised): 17 to 22 s each on 4 vCPUs (AMD EPYC).", "PBEsol+U search for the lowest filling of the orbitals (36 atoms, 4 k-points, spin-polarised, light settings): 53 s on 4 vCPUs (AMD EPYC).", "Together these used 2.4 vCPU-hours."]}}